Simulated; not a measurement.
{"formula": "Mg3CdTe4", "space_group": "P-43m", "property": "barrier to an ion's migration", "of": {"ion": "Mg", "charge": 2, "mechanism": "vacancy", "path": "the easiest"}, "method": {"name": "r²SCAN+rVV10 in a supercell, on paths from nudged elastic bands in the learned potential PET-MAD", "program": "The DFT code, with UPET 0.3.1 and ASE 3.30 for the paths", "known_error": "For doubly charged ions in crystals without moments we have compared only four barriers with measurements, which plain r²SCAN missed by 0.1 to 0.3 eV, three of them too low."}, "notes": ["The barrier is the least energy, above the lowest form of one isolated vacancy, at which the hops that were found join into an endless path. The energy to make the vacancy, its binding to other defects, and zero-point motion are left out.", "The supercell has 64 atoms and repeats every 12.9 Å, with the crystal's lattice held. The vacancy is made by removing Mg²⁺, against a uniform background charge, so no polaron goes with it.", "The potential's own values, the neighbours at the saddle and the size corrections come from structures that the learned potential PET-MAD relaxed and DFT didn't. The potential was trained on r²SCAN, and has no notion of charge.", "Each energy has its own size correction, for the strain between the defect and its periodic copies, which the potential finds in a cell of 256 atoms. By a sum over point charges, the charge's interaction with its copies makes the barrier too high by about 0.5 eV divided by the static permittivity, which wasn't calculated.", "Fixed settings of the search for hops, unless a run says otherwise: BFGS relaxes the defect's forms to 0.015 eV/Å or for 150 steps, whichever comes first. A band starts with 5 to 9 images between its ends, and has springs of 1 eV/Å² and the improved tangent. FIRE moves it to 0.3 eV/Å or for 25 steps, and then, with its top image climbing and looser limits for the others, to 0.04 eV/Å or for 80 steps. A band that passes a resting place is split there. A top image that hasn't settled is then moved on its own, by BFGS. A hop is given up if its ends relax to other places, if over 0.12 eV/Å is left on its top image, or if an atom jumps over 2.2 Å between images. In a larger cell BFGS relaxes each form and saddle to 0.01 eV/Å or for 110 steps, with a saddle kept from moving along its band. Any band still running 120 minutes into the search is stopped, and so is any relaxation at 180 minutes.", "Fixed settings of DFT's correction of a hop: it takes up to 10 quasi-Newton steps, which start from the potential's force constants and move no atom over 0.2 Å. They end once the next is predicted to change the energy by under 0.02 eV, or 0.06 after the last that is allowed, and that change is added. A saddle whose first forces reach 0.15 eV/Å (rms) is also tested by a step off it, if any step is left.", "The values leave out spin–orbit coupling.", "The remaining notes are on the crystal's structure and ground state.", "The gap in r²SCAN+rVV10 is typically 20 to 30% too narrow, by our tests.", "With spin–orbit coupling a gap in r²SCAN+rVV10 is usually too narrow, so it needn't be nearer the real one than the gap without."], "caution": "Some of these results are doubtful; see the notes after them.", "structure": {"cell": {"a": 6.458}, "sites": [["Mg", "3c", 0, 0.5, 0.5], ["Cd", "1a", 0, 0, 0], ["Te", "4e", 0.253, 0.253, 0.253]], "relaxed_in": "r²SCAN+rVV10", "starting_structure": "an ordered model of a disordered alloy, made by putting other elements into a structure from the Materials Project or the Crystallography Open Database and relaxing it with the learned potential PET-OMat"}, "values": {"barrier_eV": 0.78, "path_crosses_the_crystal": "in all three directions", "hops_calculated_in_DFT": [{"between": "two Mg sites", "length_Å": 4.57, "direction": "along ⟨110⟩", "saddle_above_the_lowest_form_eV": 0.78}], "neighbours_of_the_moving_ion": {"at_the_limiting_saddle": "5 Te at 2.68 to 3.09 Å and 1 Cd at 3.51 Å", "nearest_other_atom_there": "Mg at 3.56 Å", "nearest_Te_there_had_they_not_moved": "2.41 to 3.34 Å", "nearest_Te_when_it_is_on_its_lattice_site": "4 at 2.79 Å"}, "size_correction_in_the_barrier_eV": -0.03, "by_the_learned_potential_alone": {"barrier_eV": 0.88, "energies_along_the_limiting_hop_without_size_correction_eV": [0.0, 0.14, 0.52, 0.78, 0.88, 0.9, 0.88, 0.77, 0.51, 0.14, 0.0], "limiting_hop_bows_by_Å": 0.9}}, "ground_state": {"method": "r²SCAN+rVV10", "program": "dft", "energy_above_hull_meV_per_atom": 2, "magnetic_order": "none"}, "notes_on_the_results": {"notes": ["For the vacancy and the saddle, DFT's energy is that of a structure which the potential relaxed and DFT didn't, since DFT's forces on it were already small.", "On the potential's vacancy and saddle, r²SCAN+rVV10 found forces of 0.04 eV/Å (rms), so small that the energy to be gained by relaxing was only estimated.", "In the supercell the potential has 0.90 eV for the saddle that limits its own easiest path, and on the same structures, with no atom moved, a second potential, PET-OMat, has 0.68 eV.", "The search follows a limited number of forms and hops, and can miss a lower path. Of 3 candidate hops, 1 was followed to a saddle."]}, "run_times": {"this_property": ["The learned potential PET-MAD, relaxations and nudged elastic bands for a vacancy's hops (63 atoms, at least 1 path, minima and saddles relaxed again with 255 atoms): 58 s on 16 vCPUs (AMD EPYC).", "The learned potential PET-MAD, finite-difference Hessian to precondition DFT's steps, 2 runs (63 atoms): 57 to 58 s each on 4 vCPUs (AMD EPYC).", "r²SCAN+rVV10 single point, 2 runs (63 atoms, 1 k-point, charged cell): 14 to 17 s each on 16 vCPUs (AMD EPYC).", "Together these used 31 vCPU-minutes."]}}